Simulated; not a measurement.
{"formula": "C7H7AsO4", "space_group": "P2_1/c", "property": "Bader charges", "method": {"name": "r²SCAN+rVV10, with Bader's analysis of the density", "program": "our DFT code", "known_error": "In our tests on over 100 crystals, our DFT code's and VASP's mean charges of an element differed by 0.01 e in the median, and by about 0.3 e at most, in perchlorates, where our DFT code's match a calculation with all the electrons."}, "notes": ["Sites are numbered by element in the order of the structure's list, and are given only where an element's atoms differ by 0.05 e or more.", "A Bader charge is not an oxidation state: in a salt it's usually smaller, and in an alloy it also counts how the atoms share the space.", "Our own script averages the atoms' charges, and gives any maximum of the density on a bond between two like atoms of a non-metal or metalloid to those atoms.", "The remaining notes are on the crystal's structure and ground state.", "In a crystal of molecules, the gap in r²SCAN+rVV10 was typically 35 to 45% narrower than by G₀W₀ in our tests."], "structure": {"cell": {"a": 4.973, "b": 15.369, "c": 10.689, "beta": 113.45}, "sites": [["C", "4e", 0.0272, 0.002, 0.3415], ["C", "4e", 0.1034, 0.0797, 0.6725], ["C", "4e", 0.1374, 0.5705, 0.2358], ["C", "4e", 0.3921, 0.0934, 0.7634], ["C", "4e", 0.414, 0.1334, 0.0974], ["C", "4e", 0.4433, 0.5251, 0.6583], ["C", "4e", 0.4268, 0.5566, 0.3268], ["H", "4e", 0.0159, 0.7185, 0.5606], ["H", "4e", -0.0214, 0.1331, 0.6101], ["H", "4e", 0.2516, 0.0116, 0.4127], ["H", "4e", 0.218, 0.5344, 0.5876], ["H", "4e", 0.4354, 0.1949, 0.5152], ["H", "4e", 0.4118, 0.6809, 0.0821], ["H", "4e", 0.4886, 0.1577, 0.7731], ["As", "4e", 0.0179, 0.6913, 0.2371], ["O", "4e", 0.1215, 0.7268, 0.1034], ["O", "4e", 0.1564, 0.1313, 0.0146], ["O", "4e", 0.4287, 0.1571, 0.4407], ["O", "4e", 0.4318, 0.7056, 0.3729]], "relaxed_in": "r²SCAN+rVV10", "starting_structure": "a measured one from the Crystallography Open Database"}, "values": {"mean_charges_e": {"C": 0.16, "H": 0.32, "As": 1.52, "O": -1.23}, "charges_of_unlike_sites_e": {"C1": 0.0, "C2": -0.03, "C3": -0.37, "C4": -0.03, "C5": 1.63, "C6": -0.02, "C7": -0.03, "H1": 0.65, "H2": 0.07, "H3": 0.1, "H4": 0.12, "H5": 0.62, "H6": 0.64, "H7": 0.07}, "mean_basin_volumes_Å3": {"C": 10.5, "H": 4.3, "As": 18.1, "O": 16.4}}, "ground_state": {"method": "r²SCAN+rVV10", "program": "our DFT code", "energy_above_hull_meV_per_atom": 171, "magnetic_order": "none"}, "notes_on_the_results": {"notes": ["The remaining notes are on the crystal's structure and ground state.", "Its volume ends 7% smaller than in the measured structure from which it began. The calculation leaves out thermal and zero-point expansion."]}, "run_times": {"this_property": ["Our DFT code, r²SCAN+rVV10 single point with Bader charges (76 atoms, 56 k-points): 58 s on 16 vCPUs (Intel Xeon)."]}}